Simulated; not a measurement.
{"film": "amorphous In–Ga–Zn oxide (In:Ga:Zn = 2:3:1)", "defect": "one added H", "method": "Plane-wave PAW DFT in VASP 6.6.1, with the potentials In_d, Ga_d_GW, Zn, O and H, at 450 eV, in a periodic amorphous cell of about 72 metal atoms, made self-consistent at the one k-point (¼, ¼, ¼). Each run begins with a rough one in PBEsol, which in a charged cell gives a BRMIX warning, as it starts from neutral atoms. Every run is a single point at a structure that r²SCAN relaxed in our DFT code, in a cell that a learned potential had quenched. A defect's structure is a minimum from a search about one site. It needn't be the lowest there, nor its charge the stable one. The cell has one defect for about 100 O, and a uniform background cancels any charge. Its O are matched to the perfect film's by the least movement, which also names any vacant site, and a distance from the defect is from the nearest of that site and its H. r²SCAN and LAK are meta-GGAs, and HSE06 is a screened hybrid. A quadrupole coupling, as NMR sees it, is C_Q = eQV_zz/h, where V_zz is the largest principal value in size of the electric field gradient at the nucleus, with the atoms at rest and no spin. η is that tensor's asymmetry, from 0 to 1, and near 1 the sign of C_Q means little. Q is 2.85783 for ²H, −25.58 for ¹⁷O, 772 for ¹¹⁵In, 107 for ⁷¹Ga and 122 for ⁶⁷Zn, in mb (Pyykkö, Mol. Phys. 116, 1328, 2018), the last good to 8%. The cores are frozen, so their polarisation is left out. The atoms described are any H, any hydroxyl's O, the nearest metal to any H on metal and, where electrons are trapped, the nearby metal or pair of metals whose spheres gain most s electrons in r²SCAN. Beside an H, those must also match the metals that hold the electrons in our DFT code. If that leaves no O or no metal, the most changed one is added, which is that within 4 Å whose 1s level the defect moves most, up or down. In, Ga and Zn count as bonded to O within 2.65, 2.35 and 2.5 Å, and to H within 2.45, 2.2 and 2.25, and H to O within 1.3.", "film's_making": "The film is modelled by 8 cubic, periodic and stoichiometric cells of 174 atoms, with no surface and no hydrogen of their own. A learned potential cooled each from a melt, at 10 K/ps from 1,900 to 700 K, at no pressure. r²SCAN relaxed the cells to zero pressure, though a cube keeps a shear stress of about 1 GPa, and aged them: it put a vacancy (neutral, and +2) or a proton at each O, or a hydride beside each metal atom, relaxed, undid that and relaxed again, and kept any form that was over 0.04 eV lower with no O–O or metal–metal bond. A wider search can still find lower ones. A sputtered or ALD film isn't made so, and its structure may differ.", "known_errors": "Against PySCF's r²SCAN with all electrons in 11 small molecules, the gradients at In, Ga and Zn were on average 10 to 12% too small with the usual potentials, and 2 to 4% with semicore ones, which free the next s and p shells. With either they were about 4% too small at O, and 3% too large at H. In four cells of amorphous InGaZnO₄, semicore potentials raised In's by 10%, Ga's by 9% and Zn's by 4%. No value here is corrected for that. In five defects' cells with the usual potentials, a cutoff of 600 eV or four k-points moved an element's in r²SCAN by under 1% on average. No larger cell was tried, and no second code has repeated a film.", "lab_check": "Against seven measured couplings of Zn, Ga and O in crystalline oxides and hydroxides, r²SCAN's median miss was 20%, which misses our bar of 15%, LAK's 20% and HSE06's 18%. r²SCAN's were 20 to 26% too small at three Ga, 43% at the one Zn, and up to 17% too large at three O. With semicore potentials, which we tried afterwards, its median miss was 18%. We found none at In or H, or in a film.", "series": "Quadrupole couplings: added H atoms in amorphous In–Ga–Zn oxide (In:Ga:Zn = 2:3:1)", "cell": {"name": "cell 4, site 146", "atoms_with_no_defect": "In24 Ga36 Zn12 O102", "side_Å": 13.04, "film's_density_g/cm³": 5.81}, "charge": "−1", "hydrogen_is": "H on metal", "atoms_within_4_Å_of_the_defect_or_described_below,_by_their_numbers_in_this_cell,_xyz_in_Å": "H 174: 0.00 0.00 0.00; Ga 59: 0.31 -1.08 1.03; Ga 28: 1.99 1.10 -0.78; O 110: -1.27 1.02 -1.97; O 142: 2.17 0.91 1.03; O 173: 1.97 -0.49 -1.70; O 146: -1.25 -1.21 2.10; O 78: -2.45 1.11 0.58; Ga 46: -1.53 2.31 -0.61; O 144: 0.77 -2.75 0.26; O 103: -2.47 -1.50 -0.45; O 79: 1.05 2.57 -1.22; Ga 33: -2.48 -0.37 -1.85; O 112: 1.34 -1.12 2.60; O 88: -0.07 -2.09 -2.54; Ga 47: -3.00 -0.59 1.25; Ga 56: 1.62 2.15 2.30; O 130: -0.85 3.41 0.71; Ga 25: 1.17 -0.88 -3.35; O 161: 0.01 1.96 3.17; Ga 32: -0.03 -3.50 -1.32; In 17: -1.13 0.32 3.65", "about_this_form": ["This form came from a search for H on metal, which usually isn't the lowest at this charge: in r²SCAN a hydroxyl beside a metal–metal bond is often lower.", "The film doesn't go back once this defect is undone, so its changes include a lasting rearrangement."], "nuclei": [{"nucleus": "²H of atom 174", "is": "an H on metal", "neighbours_(and_how_many_O_each_metal_has)": "Ga at 1.53 Å (3 O); nearest O at 2.55 and 2.57 Å", "C_Q_MHz": {"r²SCAN": 0.083, "LAK": 0.087, "HSE06": 0.084}, "η": {"r²SCAN": 0.11, "LAK": 0.11, "HSE06": 0.11}}, {"nucleus": "¹⁷O of atom 142", "is": "the most changed O within 4 Å", "neighbours_(and_how_many_O_each_metal_has)": "Ga at 1.84 Å (4 O), Ga at 1.85 Å (4 O), In at 2.25 Å (6 O)", "from_the_defect_Å": 2.57, "in_the_perfect_film": "Ga at 1.87 Å (4 O), Ga at 1.89 Å (4 O), Ga at 1.95 Å (5 O)", "moved_from_there_Å": 1.07, "in_the_perfect_film_in_r²SCAN": {"C_Q_MHz": 5.65, "η": 0.48}, "C_Q_MHz": {"r²SCAN": 4.6, "LAK": 4.36, "HSE06": 4.76}, "η": {"r²SCAN": 0.56, "LAK": 0.56, "HSE06": 0.56}}, {"nucleus": "⁷¹Ga of atom 59", "is": "the nearest metal to an H on metal", "neighbours": "O at 1.88, 1.90 and 1.90 Å; H at 1.53 Å; nearest metal Ga at 3.06 Å", "from_the_defect_Å": 1.53, "in_the_perfect_film": "O at 1.84, 1.86, 1.86 and 1.87 Å; nearest metal Ga at 3.02 Å", "moved_from_there_Å": 0.22, "in_the_perfect_film_in_r²SCAN": {"C_Q_MHz": 7.9, "η": 0.39}, "C_Q_MHz": {"r²SCAN": -35.5, "LAK": -35.5, "HSE06": -36.4}, "η": {"r²SCAN": 0.43, "LAK": 0.43, "HSE06": 0.42}}], "other_atoms_within_4_Å": {"columns": "the atom (and its neighbours), its distance from the defect in Å, C_Q in MHz in the perfect film in r²SCAN, the same here in r²SCAN, LAK and HSE06, and η here in r²SCAN", "rows": ["Ga 28 (4 O) 2.40 -21.1 19.1 19.3 19.8 0.87", "O 110 (Ga3) 2.55 3.78 4.40 4.18 4.53 0.58", "O 173 (InGa2) 2.65 4.69 4.76 4.50 4.90 0.34", "O 146 (In2Ga2) 2.73 2.47 1.61 1.57 1.67 0.77", "O 78 (Ga3) 2.75 4.17 4.50 4.29 4.66 0.79", "Ga 46 (5 O) 2.84 8.8 -22.8 -23.0 -23.7 0.80", "O 144 (Ga3) 2.87 6.28 5.71 5.33 5.93 0.23", "O 103 (InGa2) 2.93 4.17 4.20 3.95 4.35 0.67", "O 79 (Ga2, was Ga3) 3.03 4.95 -4.63 -4.39 -4.82 0.57", "Ga 33 (4 O) 3.11 15.4 -19.4 -19.4 -20.1 0.59", "O 112 (InGaZn) 3.14 3.77 3.34 -3.20 3.49 0.97", "O 88 (InGa2) 3.30 -5.04 -5.15 -4.94 -5.31 0.89", "Ga 47 (6 O) 3.31 -11.2 -13.0 -13.2 -13.4 0.26", "Ga 56 (4 O, was 5 O) 3.54 19.7 11.9 11.9 12.3 0.19", "O 130 (InGa2, was Ga3) 3.59 3.93 6.05 5.76 6.21 0.30", "Ga 25 (5 O) 3.66 12.5 13.4 13.4 13.9 0.13", "O 161 (In2Ga) 3.72 6.24 6.07 5.68 6.32 0.55", "Ga 32 (4 O) 3.74 16.1 13.0 13.1 13.4 0.91", "In 17 (5 O) 3.84 250 235 232 248 0.58"]}, "run_times": ["r²SCAN ground state, with core levels and field gradients, in VASP, 2 runs (174 to 175 atoms): 665 to 916 s each on 16 vCPUs (AMD EPYC, Intel Xeon).", "LAK ground state, with core levels and field gradients, in VASP (175 atoms): 727 s on 16 vCPUs (Intel Xeon).", "HSE06 ground state, with core levels and field gradients, in VASP (175 atoms): 4,029 s on 16 vCPUs (Intel Xeon)."]}